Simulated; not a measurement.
{"formula": "NiI2", "space_group": "R-3m", "property": "relaxed structure and ground state", "method": {"name": "r²SCANh", "program": "dft", "in_general": "The crystal is relaxed with density functional theory in a plane-wave PAW code, using r²SCANh, a hybrid of r²SCAN with a tenth of exact exchange, with spin. DFT starts from a learned potential's guess (PET-MAD or PET-OMat) where that lies near the starting structure, and from the starting structure too where the guess goes far. A few collinear magnetic orders are tried wherever a moment survives, and the relaxation keeps the starting symmetry unless such an order lowers it. All this is at 0 K, for perfectly ordered crystals, without zero-point energy, spin–orbit coupling, a Hubbard U or long-range dispersion forces. Here r²SCAN relaxes each crystal first and searches its magnetic orders. r²SCANh then relaxes it again on a coarser k-mesh, and its energy is corrected to the usual mesh by the change that r²SCAN shows between the two. That leaves an error of about 2 meV per atom in an insulator, and up to 20 in a metal. Where both functionals give a crystal no moments and a gap of over 0.15 eV, and r²SCAN shows that the coarser mesh displaces its structure, that is corrected in the same way.", "caveats": ["Elemental Ni's magnetic order and energy are in doubt, since its d orbitals have several states. In our tests in HSE06, a ferromagnet of lower symmetry lay 0.05 eV per atom below the cubic one that was compared.", "Spin–orbit coupling, which is left out, may narrow this gap. In our tests on 207 iodides, pooled over methods from PBE and r²SCAN to hybrids and G₀W₀, it took 0.2 eV off the gap in the median, and up to 0.5."]}, "notes": ["Elemental Ni's magnetic order and energy are in doubt, since its d orbitals have several states. In our tests in HSE06, a ferromagnet of lower symmetry lay 0.05 eV per atom below the cubic one that was compared."], "structure": {"cell": {"a": 3.965, "c": 20.804}, "sites": [["Ni", "3a", 0, 0, 0], ["I", "6c", 0, 0, 0.2592]], "relaxed_in": "r²SCANh", "starting_structure": "a calculated one from the Materials Project", "before_relaxation": {"space_group": "R-3m", "cell": {"a": 3.955, "c": 21.024}, "sites": [["Ni", "3a", 0, 0, 0], ["I", "6c", 0, 0, 0.2605]]}}, "values": {"volume_Å3_per_atom": 31.47, "density_g_per_cm3": 5.5, "formation_energy_eV_per_atom": -0.542, "band_gap_eV": 2.24, "least_direct_gap_eV": 2.38, "magnetic_order": "antiferromagnetic", "net_spin_moment_μB_per_formula_unit": 0.0, "largest_atomic_spin_moment_μB": 1.51}, "notes_on_the_results": {"notes": ["Relaxed NiI₂: space group R-3m, 3 atoms in the primitive cell, 31.47 Å³ per atom, 5.50 g/cm³", "Neighbours: Ni has 6 I at 2.76 Å [NiI₆ octahedron]. I has 3 Ni at 2.76 Å. The shortest Ni–Ni distance is 3.96 Å.", "The strongest bonds, judged by their lengths, form layers, and the shortest contact between those is I–I at 4.48 Å.", "Formation energy: −0.542 eV per atom, from ferromagnetic fcc Ni (space group Fm-3m) and solid I₂ (space group Cmce).", "Magnetism: antiferromagnetic, with no net moment. Spins are parallel out to 6.87 Å, and opposed in all of the Ni–Ni pairs at 7.30 Å and in none at 7.93 Å. The spins form alternating (001) layers, 6.9 Å apart. The moments within atomic spheres, whose radii are about 0.4 of each atom's shortest bond and so grow with it, are Ni ±1.51, I ±0.16 μB. r²SCAN searched the magnetic orders from six collinear starts, and its best with opposed spins was then relaxed in r²SCANh, as were parallel spins. In r²SCANh it lies 2.7 meV per Ni below them. In r²SCAN itself, the best order with opposed spins lies 5.2 meV per Ni below parallel spins.", "r²SCAN had relaxed the crystal to 31.09 Å³ per atom.", "Band gap (r²SCANh): 2.24 eV, indirect. The least direct gap is 2.38 eV. That is in the zone of the magnetic cell, which is twice as large as the crystal's primitive cell and folds its bands. Spin–orbit coupling, which is left out, may narrow this gap. In our tests on 207 iodides, pooled over methods from PBE and r²SCAN to hybrids and G₀W₀, it took 0.2 eV off the gap in the median, and up to 0.5. On this structure r²SCAN's gap is 1.19 eV, and its least direct gap is 1.38 eV."]}, "run_times": {"this_calculation": ["r²SCAN single point, 13 runs: from 4 s (3 atoms, 64 k-points, spin-polarised, light settings) to 52 s (6 atoms, 64 k-points, spin-polarised, light settings) on 4 vCPUs, summing to 2.7 min.", "r²SCAN relaxation, 3 runs (3 atoms, spin-polarised): from 28 s (500 k-points, 2 steps) to 45 s (100 k-points, 12 steps) on 4 vCPUs (Intel Xeon), summing to 1.8 min.", "r²SCAN relaxation (6 atoms, 256 k-points, spin-polarised, 8 steps): 79 s on 16 vCPUs (Intel Xeon).", "r²SCANh single point, 4 runs (spin-polarised): from 53 s (3 atoms, 98 k-points) to 87 s (6 atoms, 49 k-points) on 16 vCPUs (AMD EPYC), summing to 4.5 min.", "PBEsol+U single point, 2 runs (spin-polarised): 3 s (6 atoms, 16 k-points) and 4 s (3 atoms, 32 k-points) on 4 vCPUs.", "r²SCANh relaxation, 2 runs (spin-polarised): 74 s (3 atoms, 98 k-points, 4 steps) and 8.1 min (6 atoms, 49 k-points, 6 steps) on 16 vCPUs (AMD EPYC).", "r²SCAN single point with band energies, 2 runs (6 atoms, 256 k-points, spin-polarised): 18 s (bands at 31 k-points) and 22 s (bands at 52 k-points) on 4 vCPUs (AMD EPYC).", "r²SCANh single point with band energies (6 atoms, 49 k-points, bands at 5 k-points, spin-polarised): 2.1 min on 16 vCPUs (AMD EPYC).", "Together these used 5.0 vCPU-hours."]}}